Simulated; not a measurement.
{"formula": "Ba2InNbO6", "space_group": "Fm-3m", "property": "point defect", "of": {"defect": "Nb on In's site"}, "method": {"name": "DD-RSH-CAM supercell at one k-point, with the atoms held where r²SCAN left them after a search in PBEsol, and corrected for its size", "program": "VASP 6.6.1, with our DFT code for the band gap and the permittivities, and pydefect 0.10.1 for the correction", "known_error": "This sort of defect wasn't checked systematically, but donors' levels deeper than 0.1 eV were 0.4 eV from measured ones on average, and anion vacancies' 0.2 eV."}, "notes": ["Each charge's spin was chosen at a k-point that splits degenerate levels, and in PBEsol unless another came close there, so a higher one may be the true one. Only the nearest neighbours are listed, so longer bonds may be left out.", "The remaining notes are on the crystal's structure and ground state.", "In a wide-gap oxide of Ti, V, Nb, Ta, Mo or W, the gap in r²SCAN is typically 0 to 15% below the measured edge of absorption, by our tests."], "caution": "Some of these results are doubtful; see the notes after them.", "structure": {"cell": {"a": 8.307}, "sites": [["Ba", "8c", 0.25, 0.25, 0.25], ["In", "4a", 0, 0, 0], ["Nb", "4b", 0.5, 0.5, 0.5], ["O", "24e", 0.2603, 0, 0]], "relaxed_in": "r²SCAN", "starting_structure": "a calculated one from the Materials Project"}, "values": {"host_band_gap_eV": 6.28, "stable_charges": null, "transition_levels": [{"charges": "+2/+1", "above_valence_band_eV": null, "below_conduction_band_eV": null}, {"charges": "+1/0", "above_valence_band_eV": null, "below_conduction_band_eV": null}, {"charges": "0/-1", "above_valence_band_eV": null, "below_conduction_band_eV": null}, {"charges": "-1/-3", "above_valence_band_eV": null, "below_conduction_band_eV": null}]}, "ground_state": {"method": "r²SCAN", "program": "our DFT code", "energy_above_hull_meV_per_atom": 0, "magnetic_order": "none"}, "notes_on_the_results": {"notes": ["Charges from +2 to −4 were calculated, in a supercell of 60 atoms whose images lie 10.2 Å apart. There, at one mean-value k-point, away from Γ, VASP relaxed 24 defect structures with PBEsol, and then, with r²SCAN, the best at each charge that the defect held. A relaxation stops, often at its first step in the second functional, once it is predicted to gain under 4 meV more in the first or 8 meV in the second, and that gain is counted. One that runs out of steps may have up to 50 meV left. The size correction (after Kumagai and Oba) uses a static permittivity of 29.", "VASP then ran DD-RSH-CAM on seven of the defect's structures and on the perfect cell, with the atoms held. Those are the states that were stable in r²SCAN or might become so, with any other spin that lay lowest in PBEsol but that neither of the two could hold, and the hybrid hasn't tested any other charge. The valence-band top is the perfect cell's highest level, moved by r²SCAN's step from its k-point to the true top, and the gap of 6.3 eV is DD-RSH-CAM's by our DFT code. DD-RSH-CAM's share of exact exchange falls from 100% at short range to 22% at long range, which is the inverse of the crystal's electronic permittivity, and is half way between at 0.3 Å. Where a band edge is made of d levels whose shell isn't full, DD-RSH-CAM's gap can be far too wide: by 1 to 3 eV in the monoxides from MnO to NiO (Liu et al., 2020, J. Phys.: Condens. Matter 32, 015502). In our tests it is 0.7 eV too wide in TiO₂, whose shell is empty, and in LiCoO₂, whose cobalt has no moment, it is 6.5 eV where HSE06 gives 4.2.", "The study in r²SCAN has these doubts. At a charge of −3, but for the move of the conduction-band bottom to HSE06's, electrons are bound hardly more deeply than in the perfect crystal, if at all, and may lie on the host. So that charge isn't counted. The charge −2 misses being stable by 0.35 eV. But its electron is taken to move with the conduction-band bottom from r²SCAN to HSE06, which adds 0.37 eV, while those at −3 aren't, in much the same structure. So it may be stable, and its energy and levels aren't settled. Whether a charge more negative than −1 is stable isn't known, since that turns on an energy that this method can't give. The hybrid ran only on its structures, so a level beside a charge of −3 isn't settled here either.", "As the Fermi level rises through the gap, the defect's charge seems to go from +2 to +1, then 0, then −1, then −3. (+2/+1) isn't settled, and came out 4.53 eV above the valence-band top and 1.75 eV below the conduction-band bottom. (+1/0) isn't settled, and came out 4.89 eV above the valence-band top and 1.39 eV below the conduction-band bottom. (0/−1) isn't settled, and came out 4.99 eV above the valence-band top and 1.29 eV below the conduction-band bottom. (−1/−3) isn't settled, and came out 5.33 eV above the valence-band top and 0.95 eV below the conduction-band bottom. It takes more than one electron at once, but there the charge −2 lies 0.09 eV higher, so near that a negative U isn't shown.", "Counting from the valence-band top, the study from r²SCAN's energies, in HSE06's gap of 5.1 eV, has (+2/+1) at 3.99 eV; (+1/0) at 4.02 eV; (0/−1) at 4.04 eV; (−1/−3) at 4.64 eV; (−3/−4) at 4.77 eV. That puts (+2/+1) 1.13 eV, (+1/0) 1.10 eV, (0/−1) 1.08 eV, (−1/−3) 0.48 eV and (−3/−4) 0.35 eV below HSE06's conduction-band bottom. Not all of that study's levels are settled.", "At a charge of +2, it has 6 O at 2.03 Å, where In had 6 O at 2.16 Å. At a charge of +1, with one unpaired electron and 77% of the atoms' spin on one Nb, it has 6 O at 2.02 to 2.09 Å, where In had 6 O at 2.16 Å. At a charge of 0, with two unpaired electrons and 62% of the atoms' spin on one Nb, it has 6 O at 2.07 to 2.11 Å, where In had 6 O at 2.16 Å. At a charge of −1, with three unpaired electrons and 50% of the atoms' spin on one Nb, it has 6 O at 2.10 Å, where In had 6 O at 2.16 Å. At a charge of −3, with one unpaired electron and 76% of the atoms' spin on four Nb, it has 6 O at 2.10 Å, where In had 6 O at 2.16 Å.", "At a charge of −3, DD-RSH-CAM leaves a force of 1.8 eV/Å, net of any in the perfect cell, on an atom, so that state might gain up to some tenths of an eV by relaxing.", "Where Nb has a partly filled d or f shell, its levels are less sure, since its structures and spins come from semilocal functionals, and a hybrid too can misplace such a shell. At a charge of −3 the host's own atoms have taken moments in the hybrid, which the runs without spin lack. That can make it far too stable, so these levels and energies can't be trusted."]}, "run_times": {"this_property": ["Our DFT code, r²SCAN DFPT permittivity and Born charges with their ground state (10 atoms, 4×4×4 k-mesh, further k-points of its own for the field's response): 10 s on 4 vCPUs (Intel Xeon 6975P-C).", "Our DFT code, RPA@r²SCAN dielectric matrix at one q-point with its ground state (10 atoms, 4 k-points, 1,286 empty bands, 150 eV screening cutoff): 12 s on 16 vCPUs (AMD EPYC).", "Our DFT code, DD-RSH-CAM single point (10 atoms, 4×4×4 k-mesh): 17 s on 16 vCPUs (AMD EPYC).", "Our DFT code, r²SCAN single point (10 atoms, 4×4×4 k-mesh): 7 s on 4 vCPUs (AMD EPYC).", "Our DFT code, HSE06 single point (10 atoms, 4×4×4 k-mesh): 28 s on 16 vCPUs (AMD EPYC).", "Our DFT code, r²SCAN single point with band energies (10 atoms, 5×5×5 k-mesh, bands at 4 k-points): 13 s on 4 vCPUs (AMD EPYC).", "Our DFT code, r²SCAN DFPT Γ-point phonons, permittivity and Born charges with their ground state (10 atoms, 4×4×4 k-mesh, further k-points of its own for the field's response): 39 s on 4 vCPUs (AMD EPYC).", "pydefect, finite-size charge corrections, 31 runs: 2 to 3 s each on 4 vCPUs (AMD EPYC), summing to 69 s.", "Its runs, timed or not, include those on the perfect crystal, and the semilocal search for the defect's structures."]}}